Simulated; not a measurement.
{"formula": "Ti5VCo6", "space_group": "Immm", "property": "magnetic ground state among collinear orders", "method": {"name": "r²SCAN", "program": "dft", "known_error": "On metals of V to Ni other than oxides and halides in our tests, it told rightly whether a magnet has a net moment or is an antiferromagnet in 82 of 96, made strong magnets' net moments 14% too large on average, and gave moments to 13 of 22 that have no magnetic order. Its competing phases and elements may have used any of our builds. Put on one zero, their energies agreed within 0.13 meV per atom in nine of ten, but about one magnetic run in fifty ended in another state."}, "notes": ["The moments are spins alone, and a site's is that within a sphere whose radius is about 0.4 of its atom's shortest bond.", "A label such as Ti1 counts that element's sites, in the structure's order.", "The polarisation is averaged over about 0.1 eV.", "Moments that are too large can reverse the polarisation's sign, as they do in iron.", "In our tests r²SCAN made most magnetic metals' net moments too large, a few by over half. A weak moment can be several times too large, and even a large one may not be real."], "caution": "Some of these results are doubtful; see the notes after them.", "values": {"magnetic_order": "ferromagnetic", "kind_of_order_is_decided_in_this_method": true, "net_moment_μB_per_formula_unit": 6.84, "magnetisation_T": 0.51, "site_moments_μB": {"Ti1": -0.26, "Ti2": -0.24, "Ti3": -0.35, "V": 1.33, "Co1": 1.4, "Co2": 1.37}, "spin_polarisation_at_fermi_level_percent": 68, "list_of_orders": [{"order": "parallel spins", "energy_meV_per_magnetic_atom": 0}, {"order": "spins opposed in none of the Co2–V pairs at 2.60 Å, none of the Co1–V pairs at 2.60 Å, none of the Co1–Co1 pairs at 2.89 Å and 2/3 of the Co2–Co2 pairs at 2.94 Å", "energy_meV_per_magnetic_atom": 43}, {"order": "spins opposed in none of the Co2–V pairs at 2.60 Å, none of the Co1–V pairs at 2.60 Å, all of the Co1–Co1 pairs at 2.89 Å and 2/3 of the Co2–Co2 pairs at 2.94 Å", "energy_meV_per_magnetic_atom": 59}, {"order": "spins opposed in all of the Co2–V pairs at 2.60 Å, none of the Co1–V pairs at 2.60 Å, none of the Co1–Co1 pairs at 2.89 Å and none of the Co2–Co2 pairs at 2.94 Å", "energy_meV_per_magnetic_atom": 105}]}, "structure": {"cell": {"a": 4.2, "b": 5.96, "c": 12.58}, "sites": [["Ti", "2a", 0, 0, 0], ["Ti", "4i", 0, 0, 0.3399], ["Ti", "4j", 0.5, 0, 0.1683], ["V", "2d", 0.5, 0, 0.5], ["Co", "4h", 0, 0.2572, 0.5], ["Co", "8l", 0, 0.2471, 0.168]], "relaxed_in": "r²SCAN", "starting_structure": "a calculated one from the Alexandria database"}, "ground_state": {"method": "r²SCAN", "program": "dft", "energy_above_hull_meV_per_atom": 0}, "notes_on_the_results": {"notes": ["By their coarse meshes of k-points, the list's energies can be several meV off.", "The opposed moments on Ti are too small to count in the order's name, and over 0.5 μB they would make it ferrimagnetic.", "This is the lowest state found from 19 collinear starts. The list's distances and energies, per V or Co atom, are from rougher runs with fewer k-points, on the structure relaxed from parallel spins. With the two compared states relaxed and with the full k-points, the best other state lies 38 meV per V or Co atom higher. The list leaves out further states, from +95 up."]}}